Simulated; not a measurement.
{"formula": "RbNbO3", "space_group": "Amm2", "property": "orbital make-up of the electronic states", "method": {"name": "r²SCAN, with Löwdin's projections of the states", "program": "our DFT code", "known_error": "In our tests on 61 crystals, our DFT code and VASP agreed within 0.05 eV on a centre and 1 point on a share nine times in ten, but another choice of orbitals often changes a share by 10 to 60% of itself, and typically moves a centre by 0.1 eV, or by 0.3 for an early metal's d and 0.7 for a metal's p."}, "notes": ["Our DFT code projects the states on free atoms' orbitals, made orthogonal by Löwdin's method, and our own script averages over energy, so counts and shares are approximate.", "A shell's centre is the mean energy of the middle 80% of its filled states, over all its element's atoms, and its marks are the means around their 10% and 90% points. Its count includes its share of the bonds, so a formally empty shell has one too.", "What a shell has below the lowest energy that is counted, as in the 2s bands of N, O and F, is left out, so its count can be short.", "Energies are from the valence-band top, and states are counted down to −12 eV, or −17 for Rb 4p. A shell may have gaps between its marks, so its centre is a mean and needn't be a level. Weight in a distant band can pull a mark far out, and the centre too.", "The shares of the highest filled and the lowest empty state are means over any states that are degenerate with them. Those within 0.3 eV can differ, since a flatter band nearby can outweigh that state.", "The rest of the states lies in shells that aren't named, such as most elements' outer s, or in no orbital, as between the atoms. Most metals' empty p shells aren't projected on, so their neighbours' counts and shares take in part of that weight.", "These states are calculated without spin–orbit coupling, which would split Rb 4p.", "The remaining notes are on the crystal's structure and ground state.", "The measured crystal that matches it was made under high pressure, and may be only metastable at normal pressure.", "A real form can lie above another if it is made at high pressure or temperature. DFT can also misrank two forms, as r²SCAN puts rutile above anatase, and hcp Co above bcc.", "The gap in r²SCAN is typically 20 to 30% too narrow, by our tests."], "caution": "The crystal's structure or ground state is in some doubt; see the notes after the results.", "values": {"filled_shells": {"Rb 4p": {"electrons_per_atom": 5.9, "centre_eV": -8.21, "lower_mark_eV": -8.5, "upper_mark_eV": -6.8}, "Nb 4d": {"electrons_per_atom": 2.6, "centre_eV": -3.27, "lower_mark_eV": -5.1, "upper_mark_eV": -2.0}, "O 2p": {"electrons_per_atom": 4.9, "centre_eV": -2.05, "lower_mark_eV": -4.1, "upper_mark_eV": -0.6}}, "shares_within_0.3_eV_of_the_valence_band_top_percent": {"O 2p": 99, "the rest": 1}, "shares_within_0.3_eV_of_the_conduction_band_bottom_percent": {"Nb 4d": 82, "O 2p": 16, "the rest": 2}, "shares_of_the_highest_filled_state_percent": {"O 2p": 99, "the rest": 1}, "shares_of_the_lowest_empty_state_percent": {"Nb 4d": 85, "O 2p": 13, "the rest": 1}}, "structure": {"cell": {"a": 3.981, "b": 5.865, "c": 5.907}, "sites": [["Rb", "2a", 0, 0, 0], ["Nb", "2b", 0.5, 0, 0.4781], ["O", "2a", 0, 0, 0.5239], ["O", "4e", 0.5, 0.2395, 0.2741]], "relaxed_in": "r²SCAN", "starting_structure": "a measured one from the Crystallography Open Database"}, "ground_state": {"method": "r²SCAN", "program": "our DFT code", "energy_above_hull_meV_per_atom": 28, "magnetic_order": "none"}, "notes_on_the_results": {"notes": ["The highest energy at which Rb 4p holds most of the states is −7.93 eV, and the next band begins 3.00 eV above that.", "The remaining notes are on the crystal's structure and ground state.", "The crystal lies 28 meV per atom above another structure of this formula, a measured one (COD 1530739) in space group P-1."]}, "run_times": {"this_property": ["Our DFT code, r²SCAN single point with density of states (5 atoms, 252 k-points, 2,366-point k-mesh for the density of states): 29 s on 4 vCPUs (AMD EPYC)."]}}